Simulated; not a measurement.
{"formula": "LaRu2", "space_group": "Fd-3m", "property": "magnetic moments under pressure", "method": {"name": "r²SCAN, from cells of slightly less and more volume with the shape and atoms relaxed, at 0 K", "program": "dft", "known_error": "In our tests of r²SCAN on three strongly magnetic metals, the net moment's fall with pressure was within 12% of the measured one in two of them, but three times too small in YFe₂, and in 29 crystals whose d ln m/d ln V was 1 or more, another meta-GGA found no magnetic order in half, and typically differed by a factor of two in the rest."}, "notes": ["The remaining notes are on the crystal's structure and ground state.", "A real form can lie above another if it is made at high pressure or temperature. DFT can also misrank two forms, as r²SCAN puts rutile above anatase, and hcp Co above bcc."], "caution": "Some of these results are doubtful; see the notes after them.", "structure": {"origin_choice": 2, "cell": {"a": 7.69}, "sites": [["La", "8a", 0.125, 0.125, 0.125], ["Ru", "16d", 0.5, 0.5, 0.5]], "relaxed_in": "r²SCAN", "starting_structure": "a measured one from the Crystallography Open Database"}, "values": {"log_moment_slope_with_log_volume": 9.36, "hydrostatic_bulk_modulus_GPa": 139}, "ground_state": {"method": "r²SCAN", "program": "dft", "energy_above_hull_meV_per_atom": 62, "magnetic_order": "antiferromagnetic", "kind_of_order_is_decided_in_this_method": false}, "notes_on_the_results": {"notes": ["With 2% less and more volume (steps of 0.02 in ln V), and the shape and atoms relaxed, in the same magnetic order, the pressure changes by +2.88 and −2.67 GPa, which is a bulk modulus of 139 GPa.", "The integral of the spin density's size, which is 0.35 μB per atom, changes by −20.64% when squeezed and by +16.79% when stretched, so d ln m/d ln V is 9.36.", "In this method a strain lowers the structure's energy, so it is mechanically unstable, and these results are for it with its symmetry kept.", "The remaining notes are on the crystal's structure and ground state.", "Another structure of this formula, one built by analogy with a form of LaOs₂, in space group P6_3/mmc, lies 25 meV per atom below the crystal.", "The magnetic order is undecided, since the lowest states are too close to rank with confidence. DFT often gives a metal weak moments that the real one lacks, so this one's may not be real.", "In its magnetic order, a distortion strains the crystal by up to 2.2%, which is averaged out in the structure that is given.", "The ground state leaves out spin–orbit coupling, which is strong on Ru, and can change or remove the moments, and with them the order and any gap."]}, "run_times": {"this_property": ["r²SCAN relaxation in a fixed cell, 7 runs (12 atoms, 500 k-points, spin-polarised): from 24 s (1 step) to 38 s (3 steps) on 16 vCPUs (AMD EPYC), summing to 3.8 min."]}}